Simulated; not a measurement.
{"material": "amorphous SiO₂/largely crystalline HfO₂ with an oxide layer of 75% Rb and 25% Nb", "family": "dipole layers between amorphous silica and largely crystalline hafnia", "design": {"dopant": "Nb", "codopant": "Rb", "share": 75}, "added_cations_1e14_per_cm2": {"Nb": 1.81, "Rb": 5.44}, "method": "Learned potentials made this structure. NEP89 quenched the two films, and PET-MAD relaxed them, and then, with every mass set to 25 u, melted the middle of the stack at 5000 K, held it at 3200 K for 4.5 ps, cooled it to 1400 K in 9 ps and then to 100 K, and relaxed it. r²SCAN at 500 eV (PAW, Γ point, dipole correction) then relaxed it for up to 12 steps, towards 0.12 eV/Å. Atoms tagged 0 stayed where the potentials put them, and those tagged 2 moved as one body. The undoped stacks' and crystalline oxides' values were calculated beforehand in the DFT code, with the same PAW files. A threshold shift is the vacuum step of a blank, which is the same stack with a layer of HfO₂, less this stack's.", "check_against_measurements": "This method missed its check: for six elements, differences between mean shifts were 0.32 V off, where 0.25 was allowed and predicting no change gives 0.44. That supports a large change's direction, and not its size. The other quantities are unchecked. No measured shift was compared for Nb. No measured shift was compared for Rb.", "limits": "There is no silicon channel, gate metal or fixed charge, and the layer was put at the interface by hand. The potentials have no explicit long-range electrostatics. PET-MAD's energies favour large dipoles more than r²SCAN's do, so it probably exaggerates differences between layers. The slab's free faces can set its gap. The melt's height is fixed by an assumed volume for each oxide, which the added thickness mostly repeats.", "note": "This is one small glass. Its step scatters from glass to glass by 0.6 to 1.2 V, depending on the layer, so only the mean of many is a prediction. A state's shares are as the DFT code divides it among the atoms, and another division would give other shares.", "zero_of_the_shifts": "The blank only adds HfO₂ to HfO₂, which should shift nothing, yet its vacuum step lies 0.26 ± 0.05 V from that of the stack with no layer, for an unknown cause. So the zero of these shifts is unsure by about that much, and those from the blank were mostly more negative than the measured ones.", "threshold_shift_of_all_cells_V": {"mean": -1.664, "standard_error": 0.115, "cells": 126, "mean_from_the_stack_with_no_layer": -1.396}, "r2SCAN": {"vacuum_step_hafnia_less_silica_eV": -1.789, "slab_gap_eV": 2.249, "highest_filled_state_shares": {"O": 0.94, "Si": 0.05, "Hf": 0.0, "Rb": 0.01, "Nb": 0.0}, "lowest_empty_state_shares": {"O": 0.32, "Si": 0.0, "Hf": 0.18, "Rb": 0.0, "Nb": 0.5}, "threshold_shift_V": 0.406, "largest_force_left_eV_per_angstrom": 0.076, "dopants": {"Nb": {"effective_coordination_number": 4.24, "oxygen_bond_angstrom": 1.893, "share_of_its_oxygens_on_Si": 0.2, "share_of_its_oxygens_on_Hf": 0.7}, "Rb": {"effective_coordination_number": 5.55, "oxygen_bond_angstrom": 2.869, "share_of_its_oxygens_on_Si": 0.65, "share_of_its_oxygens_on_Hf": 0.31}}, "Si_O_Si_bridges": 44, "oxygens_on_one_Si": 8, "O_O_bonds": 0}, "structure_from_the_learned_potentials": {"cell_angstrom": [10.5, 10.5, 30.0], "elements": "O O O O O O O O Si O Si O O O Si O Si O O Si O Si O O Si Si Si O O O Si O O O Si O Si O O O Si O O O O O O O O Si Si Si Si O Si O O O O Si O O Si O Si O Si O O O Si Si Hf O O Hf Hf O O O O Hf O O O O O Hf O Hf O O O O Hf O O Hf O Hf O Hf O O O O O O Hf O O O O Hf Hf Hf O Hf O O Hf O O O Hf O Hf O O O Hf Hf O O Hf O Hf O O O Hf O Hf O Rb O O Nb Nb Rb Rb Rb O O O Rb O Rb O O", "tags": "0010101011011011001010000001111001010101011010001010001011110011101010112121222212122121111211212112121222112222121121221121221221221121111212111111111111111111", "positions_angstrom": [[5.346, 7.885, 5.741], [6.791, 5.822, 6.142], [4.249, 2.732, 12.829], [0.037, 2.566, 6.957], [9.854, 5.284, 13.218], [3.437, 4.273, 8.376], [9.641, 9.753, 9.278], [1.665, 0.792, 5.989], [4.502, 9.135, 11.75], [8.169, 6.75, 14.87], [1.586, 2.216, 6.751], [7.396, 5.377, 10.161], [0.404, 9.16, 11.43], [2.336, 8.826, 7.488], [8.603, 0.495, 9.519], [1.499, 3.243, 10.069], [7.77, 0.373, 6.59], [4.191, 5.452, 6.118], [6.75, 0.84, 13.307], [1.474, 7.513, 7.964], [2.344, 0.941, 12.654], [8.383, 5.905, 6.411], [7.542, 0.557, 8.185], [5.347, 9.317, 7.938], [9.937, 8.491, 6.201], [5.214, 8.133, 9.052], [2.143, 9.734, 6.126], [10.16, 2.947, 12.124], [6.12, 9.022, 12.122], [4.193, 8.42, 10.229], [10.164, 9.224, 12.869], [5.153, 6.782, 8.137], [8.458, 3.424, 8.277], [0.406, 10.231, 13.889], [2.932, 2.97, 9.191], [4.407, 0.232, 11.455], [5.375, 6.476, 6.54], [7.794, 6.807, 12.28], [8.534, 5.994, 8.036], [3.615, 8.372, 12.783], [9.028, 3.075, 6.779], [9.951, 3.159, 14.794], [9.819, 4.483, 10.041], [8.937, 9.77, 6.291], [9.226, 7.38, 10.292], [9.098, 7.178, 5.665], [3.725, 9.862, 5.685], [1.899, 6.135, 7.184], [9.628, 1.762, 9.844], [8.52, 4.809, 9.147], [7.7, 6.944, 10.67], [2.922, 4.879, 6.945], [5.168, 9.394, 6.309], [10.449, 7.977, 7.656], [8.93, 6.621, 13.509], [0.84, 8.941, 5.422], [6.673, 7.87, 9.829], [8.613, 9.585, 12.778], [7.594, 0.321, 10.757], [1.856, 0.453, 14.116], [6.382, 10.398, 5.876], [2.355, 1.893, 8.138], [10.36, 8.499, 10.049], [3.832, 2.333, 10.328], [7.2, 10.258, 12.288], [8.192, 1.866, 6.082], [3.679, 1.612, 11.906], [2.261, 3.598, 6.154], [1.245, 7.638, 9.576], [8.988, 4.465, 5.927], [10.441, 3.035, 10.518], [9.333, 3.731, 13.335], [3.949, 2.476, 24.152], [1.711, 9.585, 18.816], [2.66, 4.229, 24.523], [0.245, 4.343, 19.266], [1.283, 4.228, 23.053], [0.161, 9.478, 22.756], [7.941, 5.971, 22.562], [7.935, 9.473, 22.561], [3.932, 0.808, 20.189], [3.946, 9.476, 24.153], [6.751, 2.829, 18.716], [5.414, 5.977, 22.755], [5.1, 7.726, 24.574], [6.777, 6.01, 18.867], [2.687, 9.476, 22.57], [5.536, 4.37, 18.915], [1.561, 7.652, 20.767], [0.328, 0.614, 19.103], [0.773, 8.0, 17.057], [7.905, 7.725, 24.514], [9.669, 9.186, 19.453], [4.745, 4.27, 17.083], [1.282, 7.729, 23.054], [1.731, 5.848, 18.762], [2.654, 0.726, 24.524], [3.103, 9.513, 20.362], [9.144, 3.992, 20.406], [3.951, 5.976, 24.151], [9.069, 1.048, 19.934], [6.534, 4.228, 23.048], [3.948, 4.034, 20.128], [10.346, 7.729, 24.578], [5.102, 4.227, 24.575], [2.657, 7.729, 24.526], [4.238, 6.174, 18.758], [1.456, 0.647, 20.929], [9.194, 9.476, 24.145], [2.691, 5.98, 22.569], [0.164, 2.478, 22.757], [5.41, 9.478, 22.758], [1.333, 2.482, 19.102], [9.196, 2.477, 24.146], [7.894, 9.64, 20.39], [2.562, 8.763, 16.686], [5.097, 0.727, 24.577], [2.784, 2.383, 20.514], [7.904, 0.729, 24.51], [10.344, 0.727, 24.574], [3.11, 5.395, 17.138], [9.681, 6.257, 19.388], [7.907, 4.23, 24.523], [6.644, 4.304, 20.91], [6.527, 0.728, 23.045], [7.938, 2.485, 22.562], [0.472, 7.755, 18.983], [0.166, 5.979, 22.761], [10.348, 4.226, 24.576], [6.751, 0.729, 20.964], [1.281, 0.728, 23.052], [9.196, 5.975, 24.148], [1.875, 4.012, 16.511], [0.092, 1.041, 17.17], [6.53, 7.728, 23.044], [4.149, 7.806, 20.679], [3.014, 6.09, 20.468], [7.253, 7.728, 20.922], [6.791, 9.246, 18.803], [2.689, 2.474, 22.571], [8.0, 5.869, 20.463], [5.411, 2.478, 22.757], [7.721, 2.464, 20.389], [9.969, 3.71, 17.584], [6.485, 2.954, 11.344], [10.177, 7.717, 13.446], [3.18, 7.003, 16.053], [5.589, 7.818, 18.432], [0.527, 2.701, 16.221], [1.926, 6.333, 12.136], [5.351, 2.093, 15.088], [5.481, 6.839, 14.071], [5.919, 7.605, 16.757], [7.782, 3.69, 13.493], [1.539, 4.329, 20.954], [7.722, 4.581, 16.21], [1.728, 1.76, 15.074], [8.512, 9.228, 15.95], [3.975, 8.898, 18.231], [2.682, 9.954, 15.141]]}, "structure_after_r2SCAN": {"cell_angstrom": [10.5, 10.5, 30.0], "elements": "O O O O O O O O Si O Si O O O Si O Si O O Si O Si O O Si Si Si O O O Si O O O Si O Si O O O Si O O O O O O O O Si Si Si Si O Si O O O O Si O O Si O Si O Si O O O Si Si Hf O O Hf Hf O O O O Hf O O O O O Hf O Hf O O O O Hf O O Hf O Hf O Hf O O O O O O Hf O O O O Hf Hf Hf O Hf O O Hf O O O Hf O Hf O O O Hf Hf O O Hf O Hf O O O Hf O Hf O Rb O O Nb Nb Rb Rb Rb O O O Rb O Rb O O", "tags": "0010101011011011001010000001111001010101011010001010001011110011101010112121222212122121111211212112121222112222121121221121221221221121111212111111111111111111", "positions_angstrom": [[5.346, 7.885, 5.741], [6.791, 5.822, 6.142], [4.26, 2.732, 12.821], [0.037, 2.566, 6.957], [9.906, 5.342, 13.146], [3.437, 4.273, 8.376], [9.639, 9.762, 9.239], [1.665, 0.792, 5.989], [4.532, 9.16, 11.756], [8.257, 6.828, 14.839], [1.586, 2.216, 6.751], [7.424, 5.387, 10.18], [0.435, 9.214, 11.361], [2.336, 8.826, 7.488], [8.612, 0.501, 9.502], [1.52, 3.241, 10.08], [7.77, 0.373, 6.59], [4.191, 5.452, 6.118], [6.856, 0.84, 13.368], [1.474, 7.513, 7.964], [2.248, 1.068, 12.429], [8.383, 5.905, 6.411], [7.542, 0.557, 8.185], [5.347, 9.317, 7.938], [9.937, 8.491, 6.201], [5.214, 8.133, 9.052], [2.143, 9.734, 6.126], [10.124, 2.966, 12.07], [6.15, 9.061, 12.114], [4.211, 8.446, 10.238], [10.217, 9.265, 12.804], [5.153, 6.782, 8.137], [8.458, 3.424, 8.277], [0.436, 10.312, 13.806], [2.932, 2.97, 9.191], [4.432, 0.261, 11.496], [5.375, 6.476, 6.54], [7.855, 6.877, 12.258], [8.534, 5.994, 8.036], [3.648, 8.392, 12.788], [9.028, 3.075, 6.779], [9.755, 3.211, 14.678], [9.849, 4.49, 9.999], [8.937, 9.77, 6.291], [9.253, 7.394, 10.25], [9.098, 7.178, 5.665], [3.725, 9.862, 5.685], [1.899, 6.135, 7.184], [9.655, 1.76, 9.799], [8.52, 4.809, 9.147], [7.734, 6.966, 10.651], [2.922, 4.879, 6.945], [5.168, 9.394, 6.309], [10.449, 7.977, 7.656], [9.002, 6.687, 13.47], [0.84, 8.941, 5.422], [6.682, 7.869, 9.819], [8.658, 9.578, 12.72], [7.62, 0.351, 10.759], [1.821, 0.668, 13.933], [6.382, 10.398, 5.876], [2.355, 1.893, 8.138], [10.377, 8.518, 10.002], [3.876, 2.346, 10.291], [7.24, 10.286, 12.292], [8.192, 1.866, 6.082], [3.688, 1.659, 11.845], [2.261, 3.598, 6.154], [1.261, 7.637, 9.57], [8.988, 4.465, 5.927], [10.451, 3.035, 10.475], [9.271, 3.83, 13.19], [3.986, 2.796, 23.877], [1.72, 9.873, 18.547], [2.697, 4.549, 24.247], [0.233, 4.646, 19.002], [1.321, 4.547, 22.777], [0.199, 9.798, 22.481], [7.978, 6.291, 22.287], [7.973, 9.792, 22.286], [3.935, 1.112, 19.894], [3.983, 9.796, 23.878], [6.742, 3.128, 18.449], [5.452, 6.296, 22.479], [5.137, 8.046, 24.298], [6.777, 6.314, 18.583], [2.725, 9.796, 22.295], [5.528, 4.672, 18.642], [1.582, 7.972, 20.493], [0.335, 0.893, 18.871], [0.781, 8.286, 16.799], [7.943, 8.044, 24.239], [9.683, 9.494, 19.208], [4.691, 4.516, 16.84], [1.32, 8.049, 22.779], [1.729, 6.143, 18.496], [2.692, 1.046, 24.249], [3.119, 9.81, 20.08], [9.145, 4.31, 20.156], [3.989, 6.296, 23.875], [9.066, 1.354, 19.663], [6.572, 4.547, 22.772], [3.955, 4.341, 19.87], [10.383, 8.048, 24.302], [5.139, 4.546, 24.3], [2.695, 8.049, 24.25], [4.236, 6.469, 18.478], [1.477, 0.961, 20.668], [9.231, 9.796, 23.87], [2.728, 6.3, 22.294], [0.201, 2.798, 22.481], [5.447, 9.798, 22.482], [1.347, 2.781, 18.834], [9.233, 2.797, 23.871], [7.898, 9.959, 20.104], [2.574, 9.03, 16.432], [5.135, 1.047, 24.302], [2.799, 2.688, 20.232], [7.942, 1.048, 24.235], [10.382, 1.047, 24.299], [3.066, 5.658, 16.868], [9.683, 6.563, 19.14], [7.944, 4.549, 24.248], [6.646, 4.622, 20.639], [6.564, 1.048, 22.77], [7.975, 2.805, 22.287], [0.467, 8.053, 18.712], [0.204, 6.299, 22.486], [10.386, 4.545, 24.301], [6.762, 1.046, 20.695], [1.318, 1.047, 22.777], [9.233, 6.295, 23.873], [1.784, 4.32, 16.237], [0.1, 1.277, 16.953], [6.567, 8.047, 22.769], [4.164, 8.11, 20.396], [3.025, 6.397, 20.189], [7.248, 8.042, 20.651], [6.808, 9.542, 18.522], [2.727, 2.794, 22.295], [7.996, 6.183, 20.18], [5.449, 2.798, 22.482], [7.734, 2.778, 20.105], [9.91, 3.936, 17.386], [6.485, 2.904, 11.238], [10.265, 7.764, 13.387], [3.182, 7.266, 15.811], [5.604, 8.107, 18.15], [0.48, 2.934, 16.018], [1.974, 6.342, 12.105], [5.217, 1.952, 15.097], [5.561, 6.749, 13.912], [5.91, 7.934, 16.471], [7.717, 3.906, 13.254], [1.545, 4.637, 20.688], [7.603, 4.566, 15.951], [1.649, 2.019, 14.815], [8.382, 9.502, 15.671], [3.984, 9.196, 17.968], [2.774, 10.293, 14.959]]}, "run_times": ["melt and quench of 2 cells with the learned potential PET-MAD, 64 runs (160 atoms): 2,134 to 6,205 s each on 4 vCPUs (AMD EPYC, Intel Xeon).", "r²SCAN relaxation, 126 runs (160 atoms): 122 to 906 s each on 16 vCPUs (AMD EPYC, Intel Xeon).", "HSE06 single point, 4 runs (160 atoms): 405 to 897 s each on 16 vCPUs (AMD EPYC, Intel Xeon)."]}